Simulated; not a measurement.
{"formula": "BiCuO3", "space_group": "Pnma", "property": "infrared spectrum", "method": {"name": "r²SCAN, from the harmonic vibrations at Γ and the Born charges", "program": "dft", "known_error": "In our tests of r²SCAN on 200 measured infrared and Raman lines of 41 crystals, half of the frequencies were within 1.6% and nine in ten within 7%, soft ones worst, but no intensity was compared with a measurement."}, "notes": ["By symmetry, the optical modes are 7Ag + 5B1g + 7B2g + 5B3g, seen in Raman spectra alone; 9B1u + 7B2u + 9B3u, seen in infrared spectra alone; and 8Au, seen in neither.", "Only a few kinds of bond are examined in naming a mode's motion, so it may also stretch others.", "The lines are at their harmonic, transverse frequencies. Stability away from Γ wasn't calculated. Intensities are areas, averaged over directions and for a mole of the formula as it's written. A relative one has the largest as 100, and is null where symmetry forbids the line. Brackets give the direction of the field that is absorbed. Only the main shares of the kinetic energy are given.", "The values leave out spin–orbit coupling.", "The remaining notes are on the crystal's structure and ground state.", "r²SCAN binds monovalent Cu in oxides too weakly against divalent Cu and the metal, by about 0.1 eV for each Cu atom in our test against measurement. So it makes Cu₂O unstable against CuO and Cu, though the real one is stable.", "r²SCAN puts Cu's and Ag's filled d levels too high, so such a compound's gap is typically 0.8 to 1.5 eV too narrow, and can close."], "caution": "Some of these results are doubtful; see the notes after them.", "structure": {"cell": {"a": 8.892, "b": 6.124, "c": 5.299}, "sites": [["Bi", "4c", 0.1832, 0.25, 0.5123], ["Cu", "4a", 0, 0, 0], ["O", "4c", 0.4266, 0.25, 0.6507], ["O", "8d", 0.1701, 0.4963, 0.8163]], "relaxed_in": "r²SCAN", "starting_structure": "a calculated one from the Alexandria database"}, "values": {"infrared_active_lines": 25, "strongest_line_cm-1": 653, "its_intensity_km_per_mol": 498, "total_intensity_km_per_mol": 2708, "highest_polar_longitudinal_frequency_cm-1": 704, "lines": [{"frequency_cm-1": 59, "symmetry": "Ag", "relative_intensity": null, "raman_active": true, "kinetic_energy": "Bi 90%"}, {"frequency_cm-1": 72, "symmetry": "B3g", "relative_intensity": null, "raman_active": true, "kinetic_energy": "Bi 93%"}, {"frequency_cm-1": 74, "symmetry": "Au", "relative_intensity": null, "raman_active": false, "kinetic_energy": "O 52%, Cu 44%"}, {"frequency_cm-1": 77, "symmetry": "B1g", "relative_intensity": null, "raman_active": true, "kinetic_energy": "O 98%"}, {"frequency_cm-1": 80, "symmetry": "B1u (∥ c)", "relative_intensity": 4, "raman_active": false, "kinetic_energy": "Bi 82%"}, {"frequency_cm-1": 95, "symmetry": "B3u (∥ a)", "relative_intensity": 0, "raman_active": false, "kinetic_energy": "Bi 72%, Cu 21%"}, {"frequency_cm-1": 106, "symmetry": "B2u (∥ b)", "relative_intensity": 13, "raman_active": false, "kinetic_energy": "Cu 47%, O 30%, Bi 23%"}, {"frequency_cm-1": 106, "symmetry": "B2g", "relative_intensity": null, "raman_active": true, "kinetic_energy": "Bi 95%"}, {"frequency_cm-1": 112, "symmetry": "Au", "relative_intensity": null, "raman_active": false, "kinetic_energy": "Bi 82%"}, {"frequency_cm-1": 114, "symmetry": "Ag", "relative_intensity": null, "raman_active": true, "kinetic_energy": "Bi 93%"}, {"frequency_cm-1": 129, "symmetry": "B3g", "relative_intensity": null, "raman_active": true, "kinetic_energy": "O 96%"}, {"frequency_cm-1": 143, "symmetry": "B1u (∥ c)", "relative_intensity": 21, "raman_active": false, "kinetic_energy": "Cu 56%, Bi 28%, O 17%"}, {"frequency_cm-1": 144, "symmetry": "B2g", "relative_intensity": null, "raman_active": true, "kinetic_energy": "Bi 97%"}, {"frequency_cm-1": 147, "symmetry": "B1g", "relative_intensity": null, "raman_active": true, "kinetic_energy": "Bi 98%"}, {"frequency_cm-1": 159, "symmetry": "B3u (∥ a)", "relative_intensity": 0, "raman_active": false, "kinetic_energy": "Cu 67%, Bi 20%"}, {"frequency_cm-1": 170, "symmetry": "B2u (∥ b)", "relative_intensity": 22, "raman_active": false, "kinetic_energy": "Cu 51%, O 40%"}, {"frequency_cm-1": 178, "symmetry": "Au", "relative_intensity": null, "raman_active": false, "kinetic_energy": "Cu 59%, O 37%"}, {"frequency_cm-1": 180, "symmetry": "Ag", "relative_intensity": null, "raman_active": true, "kinetic_energy": "O 87%"}, {"frequency_cm-1": 189, "symmetry": "B3u (∥ a)", "relative_intensity": 38, "raman_active": false, "kinetic_energy": "Bi 37%, Cu 35%, O 29%"}, {"frequency_cm-1": 201, "symmetry": "B1u (∥ c)", "relative_intensity": 0, "raman_active": false, "kinetic_energy": "O 51%, Cu 43%"}, {"frequency_cm-1": 219, "symmetry": "B1u (∥ c)", "relative_intensity": 5, "raman_active": false, "kinetic_energy": "O 54%, Cu 31%, Bi 15%"}, {"frequency_cm-1": 222, "symmetry": "B2u (∥ b)", "relative_intensity": 3, "raman_active": false, "kinetic_energy": "Cu 53%, O 47%"}, {"frequency_cm-1": 224, "symmetry": "Au", "relative_intensity": null, "raman_active": false, "kinetic_energy": "Cu 67%, O 30%"}, {"frequency_cm-1": 241, "symmetry": "B2g", "relative_intensity": null, "raman_active": true, "kinetic_energy": "O 95%"}, {"frequency_cm-1": 243, "symmetry": "B2u (∥ b)", "relative_intensity": 8, "raman_active": false, "kinetic_energy": "Cu 63%, O 35%"}, {"frequency_cm-1": 244, "symmetry": "Au", "relative_intensity": null, "raman_active": false, "kinetic_energy": "Cu 55%, O 38%"}, {"frequency_cm-1": 249, "symmetry": "B3u (∥ a)", "relative_intensity": 0, "raman_active": false, "kinetic_energy": "O 69%, Cu 29%"}, {"frequency_cm-1": 287, "symmetry": "B1u (∥ c)", "relative_intensity": 39, "raman_active": false, "kinetic_energy": "Cu 64%, O 33%"}, {"frequency_cm-1": 310, "symmetry": "B3u (∥ a)", "relative_intensity": 6, "raman_active": false, "kinetic_energy": "Cu 53%, O 44%"}, {"frequency_cm-1": 325, "symmetry": "Ag", "relative_intensity": null, "raman_active": true, "kinetic_energy": "O 96%"}, {"frequency_cm-1": 356, "symmetry": "B2g", "relative_intensity": null, "raman_active": true, "kinetic_energy": "O 100%"}, {"frequency_cm-1": 389, "symmetry": "B3g", "relative_intensity": null, "raman_active": true, "kinetic_energy": "O 98%"}, {"frequency_cm-1": 422, "symmetry": "Ag", "relative_intensity": null, "raman_active": true, "kinetic_energy": "O 100%"}, {"frequency_cm-1": 434, "symmetry": "B2g", "relative_intensity": null, "raman_active": true, "kinetic_energy": "O 100%"}, {"frequency_cm-1": 464, "symmetry": "B1u (∥ c)", "relative_intensity": 20, "raman_active": false, "kinetic_energy": "O 93%"}, {"frequency_cm-1": 468, "symmetry": "B2u (∥ b)", "relative_intensity": 91, "raman_active": false, "kinetic_energy": "O 83%, Cu 16%"}, {"frequency_cm-1": 480, "symmetry": "B3u (∥ a)", "relative_intensity": 3, "raman_active": false, "kinetic_energy": "O 88%"}, {"frequency_cm-1": 503, "symmetry": "B1g", "relative_intensity": null, "raman_active": true, "kinetic_energy": "O 100%"}, {"frequency_cm-1": 505, "symmetry": "Ag", "relative_intensity": null, "raman_active": true, "kinetic_energy": "O 100%"}, {"frequency_cm-1": 515, "symmetry": "B1u (∥ c)", "relative_intensity": 8, "raman_active": false, "kinetic_energy": "O 92%"}, {"frequency_cm-1": 533, "symmetry": "B3g", "relative_intensity": null, "raman_active": true, "kinetic_energy": "O 100%", "motion": "stretches Cu–O"}, {"frequency_cm-1": 543, "symmetry": "B3u (∥ a)", "relative_intensity": 20, "raman_active": false, "kinetic_energy": "O 79%, Cu 21%", "motion": "stretches Cu–O"}, {"frequency_cm-1": 548, "symmetry": "B1g", "relative_intensity": null, "raman_active": true, "kinetic_energy": "O 100%", "motion": "stretches Cu–O"}, {"frequency_cm-1": 548, "symmetry": "Au", "relative_intensity": null, "raman_active": false, "kinetic_energy": "O 92%"}, {"frequency_cm-1": 556, "symmetry": "B1u (∥ c)", "relative_intensity": 29, "raman_active": false, "kinetic_energy": "O 64%, Cu 35%", "motion": "stretches Cu–O"}, {"frequency_cm-1": 582, "symmetry": "B2g", "relative_intensity": null, "raman_active": true, "kinetic_energy": "O 98%"}, {"frequency_cm-1": 594, "symmetry": "B3u (∥ a)", "relative_intensity": 19, "raman_active": false, "kinetic_energy": "O 82%, Cu 17%"}, {"frequency_cm-1": 596, "symmetry": "B1g", "relative_intensity": null, "raman_active": true, "kinetic_energy": "O 100%", "motion": "stretches Cu–O"}, {"frequency_cm-1": 608, "symmetry": "Au", "relative_intensity": null, "raman_active": false, "kinetic_energy": "O 77%, Cu 23%", "motion": "stretches Cu–O"}, {"frequency_cm-1": 610, "symmetry": "B2u (∥ b)", "relative_intensity": 60, "raman_active": false, "kinetic_energy": "O 75%, Cu 25%", "motion": "stretches Cu–O"}, {"frequency_cm-1": 614, "symmetry": "Ag", "relative_intensity": null, "raman_active": true, "kinetic_energy": "O 100%", "motion": "stretches Cu–O"}, {"frequency_cm-1": 627, "symmetry": "B2g", "relative_intensity": null, "raman_active": true, "kinetic_energy": "O 99%"}, {"frequency_cm-1": 633, "symmetry": "B3g", "relative_intensity": null, "raman_active": true, "kinetic_energy": "O 100%", "motion": "stretches Cu–O"}, {"frequency_cm-1": 647, "symmetry": "Au", "relative_intensity": null, "raman_active": false, "kinetic_energy": "O 70%, Cu 30%", "motion": "stretches Cu–O"}, {"frequency_cm-1": 653, "symmetry": "B3u (∥ a)", "relative_intensity": 100, "raman_active": false, "kinetic_energy": "O 73%, Cu 27%", "motion": "stretches Cu–O"}, {"frequency_cm-1": 663, "symmetry": "B2u (∥ b)", "relative_intensity": 0, "raman_active": false, "kinetic_energy": "O 76%, Cu 24%", "motion": "stretches Cu–O"}, {"frequency_cm-1": 687, "symmetry": "B1u (∥ c)", "relative_intensity": 36, "raman_active": false, "kinetic_energy": "O 72%, Cu 27%", "motion": "stretches Cu–O"}]}, "ground_state": {"method": "r²SCAN", "program": "dft", "energy_above_hull_meV_per_atom": 28, "magnetic_order": "none"}, "notes_on_the_results": {"notes": ["The second strongest line, at 468 cm⁻¹, is 91% as strong as the strongest, so a small error could make them change places.", "The Born charges, as means over directions and each element's atoms, are 4.17 for Bi, 1.37 for Cu and −1.85 for O. A line's dipole needn't follow from the mean Born charges, since their principal values run from 2.12 to 5.76 for Bi, from 0.59 to 2.30 for Cu and from −2.99 to −0.91 for O.", "The remaining notes are on the crystal's structure and ground state.", "The crystal's relaxation moved far from the starting structure."]}, "run_times": {"this_property": ["r²SCAN DFPT Γ-point phonons, permittivity and Born charges with their ground state (20 atoms, 90 k-points, further k-points of its own for the field's response): 86 s on 16 vCPUs (AMD EPYC)."]}}